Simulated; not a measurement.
{"subject": "A step of wet etching: the In–N bond of In(OH)₂(H₂O)–NHIn(OH)₂(H₂O), attacked in water by H₂O₂, keeping its O–O bond, with 3 further water molecules", "context": "The cluster is a free molecule that stands for one site of InN, with no lattice to hold it. A metal starts with at most four neighbours here, fewer than it has in many solids, and so may react far more easily than its film. Its levels include its uptake of water, which is taken to be fast, so they aren't like for like with a nonmetal's. It can take up only the case's own few waters, which it shares with any second metal, so it may still have too few. The etchant is met in peroxide baths. Clusters and etchants are crossed systematically, so this needn't be a workable etch, and one step's rate isn't a film's etch rate.", "cluster_smiles": "[OH][In]([OH])(<-[OH2])[NH:2][In:1]([OH])([OH])<-[OH2]", "etchant_smiles": "[OH:3]O", "numbered_atoms": "1 is the centre, 2 leaves it, and 3 or an atom like it attacks. Protons on N, O, S and halogens are free to move, so the names are of the starting forms.", "total_charge": 0, "method": {"search": "A learned potential (OrbMol-v2), with a correction for the solvent that we fitted to DFT, searched at random for the complexes, intermediates and saddles, with protons passing directly or by way of the other molecules. It kept only paths on which the named etchant breaks the named bond, though a water may bind the centre too, and which leave the cluster's other bonds whole. So an attack by another of the molecules, on another bond or on a capping group may be faster. It also left out structures with a further bridge to a metal, which can be much lower. Most of that search ran on a quicker network that we taught to copy the potential, which then refined the lowest. A second search tried more of the waters on each metal, and other ways of sharing them and their protons, at the minima and saddles of the likelier paths, and a third did so again at those that then seemed to decide the barrier. DFT converged those that seemed clearly lower, and ωB97M-V chose among them. B3LYP-D4 binds each of a metal's ligands about 10 kJ/mol more weakly than ωB97M-V. That, and its liking for H₃O⁺, were then allowed for in choosing those forms, the paths and the side wells. All structures are closed shells, so no path by way of radicals, or of the solid's own electrons and holes, was searched.", "structures_and_vibrations": "B3LYP-D4 in PySCF, in a C-PCM continuum of water with SMD's radii (but at least 2 Å for metals), then converged the lowest candidates, followed each saddle downhill to both its ends by relaxations in short steps, and gave the vibrations, by differences of its forces. Its basis is def2-SVP on H to F, and def2-TZVP on heavier atoms without the main groups' f functions, with diffuse functions on N, chalcogens and halogens. Every structure, vibration and energy here is from DFT or beyond. ", "energies": "Final energies are single points by PySCF, in the def2-TZVPD basis with density fitting, in SMD's continuum of water at 25 °C, with SMD18's radii for Br and I and at least 2 Å for each metal. Elements past Kr have def2's scalar-relativistic core potentials, and there is no other relativity, no spin–orbit coupling and no counterpoise correction. The second continuum is C-PCM, with 1.2 times the van der Waals radii (1.32 Å for H, and at least 2.4 Å for metals) and no surface tensions. The values in a vacuum are on the same structures. There most ions with two or more negative charges don't bind their last electrons, which only the basis holds in. CCSD(T) is a composite estimate of its basis limit in a vacuum, with ωB97M-V's solvation energy added: Hartree–Fock in quadruple zeta, MP2's correlation extrapolated from triple and quadruple zeta (both by PySCF), and Psi4's DLPNO-CCSD(T) less its local MP2 in triple zeta, with its normal cut-offs, but for a tight one on pairs and looser ones on triples. The bases are jun-cc-pV(n+d)Z for H, B to F and Al to Cl, cc-pwCVnZ for the d block, and aug-cc-pwCVnZ less its highest diffuse shell for the heavier p block, with core potentials from Cu on. The d block's outer cores and the heavier p block's d shells are correlated, and other cores are frozen. On 14 small reactions of ours, the local approximation was 0.014 eV (0.6% of their mean size) from canonical CCSD(T) on average, and at most 0.04 eV (3%), and bound every complex a little too weakly.", "charges_and_bond_orders": "Charges, Wiberg's bond orders (both in intrinsic atomic orbitals) and frontier levels are ωB97M-V's in SMD. Atoms are numbered by their lines in that point's own structure, and angles are in degrees.", "free_energies": "A free energy adds to each method's energy the zero-point and thermal terms of a rigid rotor and harmonic oscillator, with Grimme's free-rotor entropy for soft modes, at 1 mol/L. Each state is the lowest arrangement that was found for it, with no symmetry number or entropy of conformers, so values are for one bond. Changes of conformer and of hydrogen bonds, the moves of protons away from an intermediate's centre or within the reactants' and products' complexes, and a metal's uptake of water are all taken to be fast.", "barriers_and_rates": "The barrier is the largest rise in free energy along the path, from the separate reactants, their complex, or any intermediate that is reached before that rise's top. B3LYP-D4, with estimated thermal terms, judges which minima off the path are so reached. But where such a minimum seemed deep enough to raise the barrier, and its way in lay within about 30 kJ/mol of that top, ωB97M-V at 25 °C settles it for all methods. Every method's barrier is along the path that is lowest by ωB97M-V, which needn't be its own lowest. Rates are Eyring's, with no tunnelling or recrossing. The continuum is that of pure water at 25 °C at every temperature, which is a rough stand-in for a hot or concentrated bath, and its own entropy is counted in the energy. Bringing molecules together costs a gas's entropy here, so a barrier from the separate reactants probably grows too fast with temperature, by roughly 15 kJ/mol in 100 K, and these rates give no reliable activation energy."}, "known_errors": "These calculations missed their check against measurements, in every method. On 31 measured rates of molecules in water, ωB97M-V's barriers are 13 kJ/mol (17%) off on average, which is over a hundredfold in rate. It orders 49 of 53 clearly different pairs of molecules' rates rightly, but its differences are about as far off as the measured ones are large. Against 19 etch rates of Si, Ge and their compounds, each taken as one site's barrier, it's 27 kJ/mol (30%) off, and orders only 16 of 21 clear pairs rightly, so it doesn't predict selectivities. Its 22 activation energies are 30 kJ/mol (51%) too low on average. No molecule tested an oxidation, fluoride's attack on Si, or any bond of Si or Ge but Si–O, and nothing tested HfO₂, ZrO₂, a low-k film or any III–V compound but AlN. For metals, ωB97M-V's barriers are 15 kJ/mol (29%) too low on average for eight exchanges on dissolved Al and Ga. Against nine etch rates of metals' oxides they are 44 (54%) too low, and order only 8 of 14 clear pairs rightly. In our own tests, three new searches in place of the one, with an earlier and less thorough way of following them up, moved 102 barriers by 4 kJ/mol (6%) on average, 13 of them by over 10, and by at most 26. Converging and vibrating the structures again in a triple-zeta basis on every atom moved 21 smaller cases' barriers by 1.2 kJ/mol (1.4%) on average, and by at most 4. The forces leave out the grid's response. Adding it, on a finer grid, moved 34 structures' free energies by 0.3 kJ/mol on average (0.4% of a typical barrier), and by at most 3.", "separate_reactants": {"about": "The zero of every level is the cluster alone at 1 mol/L, and the etchant together with its waters at 1 mol/L, each in the continuum. The cluster's form has NH₂(In)(In) and OH(In) in place of the named form's NH(In)(In) and OH₂(In), since none was found that is clearly lower by ωB97M-V. Its metal has taken up no more water there, so the other levels include any that it then binds.", "cluster": {"centre": "In6", "centre's_charge": 1.61, "centre's_neighbours": [{"atoms": "In6–N5", "group": "NH₂(In), which leaves", "length_ang": 2.187, "bond_order": 0.46, "charge": -1.01, "hydrogen_bonds_accepted": 0}, {"atoms": "In6–O7", "group": "OH", "length_ang": 2.103, "bond_order": 0.48, "charge": -0.92, "hydrogen_bonds_accepted": 1, "angle_from_the_leaving_atom": 97}, {"atoms": "In6–O8", "group": "OH", "length_ang": 2.077, "bond_order": 0.54, "charge": -0.97, "hydrogen_bonds_accepted": 1, "angle_from_the_leaving_atom": 99}, {"atoms": "In6–O9", "group": "OH", "length_ang": 2.053, "bond_order": 0.62, "charge": -0.98, "hydrogen_bonds_accepted": 0, "angle_from_the_leaving_atom": 119}], "highest_filled_eV": -10.499, "lowest_empty_eV": -0.056}, "etchant_with_its_waters": {"molecules": "H₂O₂ + 3 H₂O", "highest_filled_eV": -10.452}}, "mechanism": "binding first: the metal takes a new group, beside its waters or in place of one, and the bond breaks afterwards", "lowest_path_found": [{"point": "the reactants' complex", "molecules": "In₂H₁₅NO₉ + H₂O₂", "free_energy_at_25_C_kJ_per_mol": {"ωB97M-V": -39.1, "PBE0-D3(BJ)": -28.0, "r²SCAN-D4": -54.2, "LC-ωPBE-D3(BJ)": -31.9, "ωB97M-V in C-PCM": -58.2}, "energy_without_thermal_terms_by_ωB97M-V_kJ_per_mol": -107.9, "centre": "In6", "centre's_charge": 1.56, "centre's_neighbours": [{"atoms": "In6–N5", "group": "NH₂(In), which leaves", "length_ang": 2.169, "bond_order": 0.47, "charge": -1.0, "hydrogen_bonds_accepted": 0}, {"atoms": "In6–O7", "group": "OH", "length_ang": 2.156, "bond_order": 0.43, "charge": -0.95, "hydrogen_bonds_accepted": 1, "angle_from_the_leaving_atom": 93}, {"atoms": "In6–O8", "group": "OH", "length_ang": 2.121, "bond_order": 0.43, "charge": -0.88, "hydrogen_bonds_accepted": 2, "angle_from_the_leaving_atom": 105}, {"atoms": "In6–O9", "group": "OH", "length_ang": 2.069, "bond_order": 0.59, "charge": -0.99, "hydrogen_bonds_accepted": 0, "angle_from_the_leaving_atom": 131}, {"atoms": "In6–O14", "group": "OH₂", "length_ang": 2.379, "bond_order": 0.23, "charge": -0.75, "hydrogen_bonds_accepted": 0, "angle_from_the_leaving_atom": 83}]}, {"point": "saddle 1", "what": "Between the two ends of its descents, In6–O11 forms and H17 moves from O11 to O4.", "unstable_mode_per_cm": "710i", "that_mode_mostly_changes": ["O4–H17", "O11–H17"], "free_energy_at_25_C_kJ_per_mol": {"ωB97M-V": -16.1, "PBE0-D3(BJ)": -6.5, "r²SCAN-D4": -39.5, "LC-ωPBE-D3(BJ)": -8.1, "ωB97M-V in C-PCM": -38.4}, "energy_without_thermal_terms_by_ωB97M-V_kJ_per_mol": -77.2, "centre": "In6", "centre's_charge": 1.54, "centre's_neighbours": [{"atoms": "In6–N5", "group": "NH₂(In), which leaves", "length_ang": 2.189, "bond_order": 0.45, "charge": -0.99, "hydrogen_bonds_accepted": 0}, {"atoms": "In6–O8", "group": "OH", "length_ang": 2.127, "bond_order": 0.46, "charge": -0.95, "hydrogen_bonds_accepted": 1, "angle_from_the_leaving_atom": 147}, {"atoms": "In6–O9", "group": "OH", "length_ang": 2.077, "bond_order": 0.57, "charge": -1.01, "hydrogen_bonds_accepted": 0, "angle_from_the_leaving_atom": 109}, {"atoms": "In6–O11", "group": "OH(O)", "length_ang": 2.396, "bond_order": 0.24, "charge": -0.49, "hydrogen_bonds_accepted": 0, "angle_from_the_leaving_atom": 80}, {"atoms": "In6–O13", "group": "OH", "length_ang": 2.146, "bond_order": 0.44, "charge": -0.95, "hydrogen_bonds_accepted": 1, "angle_from_the_leaving_atom": 85}], "other_changing_bonds": [{"atoms": "O4–H17", "length_ang": 1.228, "bond_order": 0.41}, {"atoms": "O11–H17", "length_ang": 1.202, "bond_order": 0.43}]}, {"point": "intermediate 1", "what": "an intermediate with the bond whole, and a new group other than water on the metal", "molecules": "In₂H₁₅NO₁₀ + H₂O", "free_energy_at_25_C_kJ_per_mol": {"ωB97M-V": -36.4, "PBE0-D3(BJ)": -25.1, "r²SCAN-D4": -52.6, "LC-ωPBE-D3(BJ)": -28.6, "ωB97M-V in C-PCM": -54.3}, "energy_without_thermal_terms_by_ωB97M-V_kJ_per_mol": -104.6, "centre": "In6", "centre's_charge": 1.52, "centre's_neighbours": [{"atoms": "In6–N5", "group": "NH₂(In), which leaves", "length_ang": 2.233, "bond_order": 0.4, "charge": -1.01, "hydrogen_bonds_accepted": 0}, {"atoms": "In6–O7", "group": "OH₂", "length_ang": 2.288, "bond_order": 0.27, "charge": -0.75, "hydrogen_bonds_accepted": 0, "angle_from_the_leaving_atom": 98}, {"atoms": "In6–O8", "group": "OH", "length_ang": 2.13, "bond_order": 0.45, "charge": -0.93, "hydrogen_bonds_accepted": 1, "angle_from_the_leaving_atom": 93}, {"atoms": "In6–O9", "group": "OH₂", "length_ang": 2.384, "bond_order": 0.22, "charge": -0.72, "hydrogen_bonds_accepted": 0, "angle_from_the_leaving_atom": 178}, {"atoms": "In6–O11", "group": "O(O)", "length_ang": 2.198, "bond_order": 0.39, "charge": -0.58, "hydrogen_bonds_accepted": 1, "angle_from_the_leaving_atom": 95}, {"atoms": "In6–O14", "group": "OH", "length_ang": 2.137, "bond_order": 0.46, "charge": -0.98, "hydrogen_bonds_accepted": 1, "angle_from_the_leaving_atom": 100}]}, {"point": "saddle 2", "what": "Between the two ends of its descents, In6–N5 breaks.", "unstable_mode_per_cm": "100i", "that_mode_mostly_changes": ["N5–In6"], "free_energy_at_25_C_kJ_per_mol": {"ωB97M-V": 20.6, "PBE0-D3(BJ)": 28.9, "r²SCAN-D4": 0.8, "LC-ωPBE-D3(BJ)": 31.6, "ωB97M-V in C-PCM": 1.1}, "energy_without_thermal_terms_by_ωB97M-V_kJ_per_mol": -50.5, "centre": "In6", "centre's_charge": 1.54, "centre's_neighbours": [{"atoms": "In6–N5", "group": "NH₂(In), which leaves", "length_ang": 2.974, "bond_order": 0.12, "charge": -1.01, "hydrogen_bonds_accepted": 1}, {"atoms": "In6–O7", "group": "OH₂", "length_ang": 2.241, "bond_order": 0.32, "charge": -0.76, "hydrogen_bonds_accepted": 0, "angle_from_the_leaving_atom": 92}, {"atoms": "In6–O8", "group": "OH", "length_ang": 2.088, "bond_order": 0.5, "charge": -0.92, "hydrogen_bonds_accepted": 1, "angle_from_the_leaving_atom": 75}, {"atoms": "In6–O9", "group": "OH", "length_ang": 2.08, "bond_order": 0.57, "charge": -1.01, "hydrogen_bonds_accepted": 0, "angle_from_the_leaving_atom": 170}, {"atoms": "In6–O11", "group": "O(O)", "length_ang": 2.148, "bond_order": 0.45, "charge": -0.57, "hydrogen_bonds_accepted": 1, "angle_from_the_leaving_atom": 74}, {"atoms": "In6–O14", "group": "OH₂", "length_ang": 2.335, "bond_order": 0.24, "charge": -0.72, "hydrogen_bonds_accepted": 0, "angle_from_the_leaving_atom": 80}]}, {"point": "the products' complex", "molecules": "InH₉O₇ + InH₈NO₄", "free_energy_at_25_C_kJ_per_mol": {"ωB97M-V": -48.6, "PBE0-D3(BJ)": -34.3, "r²SCAN-D4": -69.6, "LC-ωPBE-D3(BJ)": -40.7, "ωB97M-V in C-PCM": -70.1}, "energy_without_thermal_terms_by_ωB97M-V_kJ_per_mol": -113.6, "centre": "In6", "centre's_charge": 1.55, "centre's_neighbours": [{"atoms": "In6–N5", "group": "NH₃(In), which leaves", "length_ang": 5.895, "bond_order": 0, "charge": -0.81, "hydrogen_bonds_accepted": 0}, {"atoms": "In6–O3", "group": "OH₂", "length_ang": 2.249, "bond_order": 0.29, "charge": -0.76, "hydrogen_bonds_accepted": 0}, {"atoms": "In6–O7", "group": "OH", "length_ang": 2.085, "bond_order": 0.55, "charge": -1.02, "hydrogen_bonds_accepted": 0}, {"atoms": "In6–O8", "group": "OH", "length_ang": 2.133, "bond_order": 0.46, "charge": -0.98, "hydrogen_bonds_accepted": 1}, {"atoms": "In6–O9", "group": "OH₂", "length_ang": 2.272, "bond_order": 0.28, "charge": -0.76, "hydrogen_bonds_accepted": 0}, {"atoms": "In6–O11", "group": "O(O)", "length_ang": 2.189, "bond_order": 0.38, "charge": -0.56, "hydrogen_bonds_accepted": 1}, {"atoms": "In6–O13", "group": "OH₂", "length_ang": 2.35, "bond_order": 0.23, "charge": -0.72, "hydrogen_bonds_accepted": 0}]}], "barrier": {"at_25_C_kJ_per_mol": {"ωB97M-V": 59.7, "PBE0-D3(BJ)": 56.9, "r²SCAN-D4": 55.0, "LC-ωPBE-D3(BJ)": 63.5, "ωB97M-V in C-PCM": 59.2}, "range_over_the_methods_kJ_per_mol": 8.5, "that_range_as_percent_of_ωB97M-V's_barrier": 14, "by_ωB97M-V_it_runs": "from the reactants' complex to saddle 2", "its_parts_by_ωB97M-V_kJ_per_mol": {"energy_in_a_vacuum": 41.9, "the_continuum": 15.4, "zero_point_energy": 0.3, "thermal_enthalpy": -2.4, "minus_T_times_entropy": 4.5}, "the_same_rise_by_the_structures'_B3LYP-D4_kJ_per_mol": 59.5}, "rates": [{"celsius": 25, "barrier_by_ωB97M-V_kJ_per_mol": 59.7, "log10_of_the_rate_per_second_with_1_mol_per_L_of_etchant": {"ωB97M-V": 2.3, "PBE0-D3(BJ)": 2.8, "r²SCAN-D4": 3.2, "LC-ωPBE-D3(BJ)": 1.7, "ωB97M-V in C-PCM": 2.4}}, {"celsius": 80, "barrier_by_ωB97M-V_kJ_per_mol": 60.4, "log10_of_the_rate_per_second_with_1_mol_per_L_of_etchant": {"ωB97M-V": 3.9, "PBE0-D3(BJ)": 4.3, "r²SCAN-D4": 4.6, "LC-ωPBE-D3(BJ)": 3.4, "ωB97M-V in C-PCM": 4.0}}], "net_reaction": {"about": "That bond's reaction with the neutral reagent, between separate molecules in the continuum with no explicit water, each at 1 mol/L but for water, which is pure. The form of [OH][In]([OH])(<-[OH2])[NH][In]([OH])([OH])<-[OH2] that is used has NH₂(In)(In) and OH(In) in place of the named form's NH(In)(In) and OH₂(In), since none was found that is clearly lower by ωB97M-V. The form of [NH2][In]([OH])([OH])<-[OH2] that is used has NH₃(In) and OH(In) in place of the named form's NH₂(In) and OH₂(In), since none was found that is clearly lower by ωB97M-V. Against eight measured equilibria, ωB97M-V's net reactions are 28 kJ/mol (109%) too favourable for the four in which HF replaces a borate's OH, and 6 (47%) off on average for the rest.", "smiles": "OO + [OH][In]([OH])(<-[OH2])[NH][In]([OH])([OH])<-[OH2] >> O[O][In]([OH])([OH])<-[OH2] + [NH2][In]([OH])([OH])<-[OH2]", "free_energy_at_25_C_kJ_per_mol": {"ωB97M-V": 7.1, "PBE0-D3(BJ)": 12.4, "r²SCAN-D4": 5.8, "LC-ωPBE-D3(BJ)": 10.5, "CCSD(T)": 6.7, "ωB97M-V in C-PCM": 13.7}, "energy_without_thermal_terms_by_ωB97M-V_kJ_per_mol": 25.8}, "starts_in_the_search": 10708, "series": ["M(OH)₂(H₂O)–NHM(OH)₂(H₂O), in which what changes is the element M", "In(OH)₂(H₂O)–NHIn(OH)₂(H₂O) with each etchant"], "structures_ang": {"the separate cluster": ["O -2.229 1.832 -2.469", "In -0.984 1.252 -0.965", "O -0.206 2.539 0.424", "O -2.220 -0.074 0.320", "N 0.563 -0.207 -1.372", "In 1.303 -1.024 0.517", "O -0.541 -1.756 1.215", "O 1.794 0.762 1.458", "O 2.682 -2.544 0.463", "H -2.648 2.674 -2.230", "H 0.494 2.023 0.883", "H -1.608 -0.803 0.740", "H -2.925 -0.537 -0.162", "H 0.206 -0.956 -1.974", "H -0.545 -1.877 2.176", "H 1.962 0.624 2.402", "H 3.574 -2.164 0.467", "H 1.327 0.236 -1.892"], "the reactants' complex": ["O 0.698 -0.900 3.540", "In -0.111 -0.371 1.690", "O 0.234 -2.544 0.927", "O 1.987 0.003 0.835", "N -1.336 -0.285 -0.124", "In -0.238 -0.299 -1.995", "O 0.638 -2.227 -1.588", "O 1.536 0.785 -1.579", "O -0.894 -0.574 -3.938", "O 1.204 3.159 -0.481", "O -0.207 3.124 -0.176", "O -0.391 1.734 1.948", "O -2.114 -1.045 2.770", "O -1.258 1.832 -2.272", "H 1.616 -0.593 3.577", "H 0.231 -2.915 -2.134", "H 1.920 0.291 -0.139", "H -1.939 0.540 -0.070", "H -1.967 -1.091 -0.117", "H 0.427 -2.502 -0.085", "H 2.510 -0.814 0.835", "H -0.612 -1.451 -4.241", "H 1.007 -2.957 1.341", "H 1.355 2.282 -0.954", "H -1.934 -1.447 3.636", "H 0.182 2.081 2.647", "H -0.959 2.283 -3.077", "H 2.226 0.665 -2.248", "H -0.925 2.386 -1.511", "H -0.260 2.564 0.698", "H -2.626 -1.712 2.282"], "saddle 1": ["O -2.303 0.213 0.642", "In -0.099 0.453 1.237", "O 0.025 -1.635 0.250", "O 2.083 0.304 0.999", "N -0.071 1.741 -0.519", "In -0.019 0.559 -2.361", "O -0.272 2.447 2.473", "O 0.349 -1.334 -3.259", "O 0.320 1.820 -3.976", "O 2.181 -1.491 -1.485", "O 2.095 -0.036 -1.403", "O -0.282 -0.475 3.092", "O -2.070 0.110 -1.916", "O -0.251 -3.056 2.537", "H -2.700 -0.595 1.001", "H 0.012 -2.314 0.972", "H 2.153 0.158 -0.218", "H 0.742 2.360 -0.462", "H -0.894 2.349 -0.539", "H -0.624 2.311 3.369", "H 0.684 -1.192 -4.157", "H 0.247 2.742 -3.688", "H 0.847 -1.774 -0.276", "H 1.551 -1.641 -2.271", "H -2.348 -0.715 -2.340", "H -1.041 -0.119 3.579", "H -0.281 -2.115 2.886", "H 2.538 1.129 1.227", "H 0.550 -3.447 2.917", "H -0.830 3.137 2.075", "H -2.294 0.104 -0.386"], "intermediate 1": ["O 4.080 1.389 -0.426", "In 2.229 0.497 -0.376", "O 1.578 1.197 -2.478", "O 2.574 -0.259 1.769", "N 0.396 1.304 0.387", "In -1.094 -0.235 1.018", "O -0.412 -1.906 -0.388", "O 0.251 -1.110 2.419", "O -2.626 -1.938 1.674", "O -3.406 1.165 -0.317", "O -2.447 0.117 -0.677", "O 2.025 -1.472 -1.077", "O -1.058 1.126 -2.653", "O -2.428 0.998 2.143", "H 4.207 1.812 -1.289", "H 0.579 1.128 -2.588", "H 3.222 -0.978 1.831", "H -3.521 -1.758 1.341", "H 0.605 1.887 1.204", "H 0.561 -1.790 -0.694", "H 0.004 -0.861 3.322", "H -2.386 -2.798 1.291", "H 1.964 0.657 -3.186", "H -0.032 1.929 -0.300", "H 1.673 -0.642 2.101", "H 2.598 -2.069 -0.572", "H -0.946 -1.936 -1.197", "H -1.417 0.728 -3.460", "H -3.211 1.281 0.658", "H -1.969 1.808 2.413", "H -1.593 0.727 -1.891"], "saddle 2": ["O 3.609 1.858 -0.774", "In 1.916 0.781 -0.273", "O 1.547 0.286 -2.505", "O 2.093 0.938 2.045", "N -0.049 1.583 -0.203", "In -1.493 -0.754 0.937", "O -0.060 -2.199 0.001", "O -0.220 -0.098 2.457", "O -2.781 -2.154 1.778", "O -2.486 1.005 -1.260", "O -2.365 -0.419 -0.997", "O 2.306 -1.264 0.021", "O -0.553 -1.365 -2.616", "O -2.981 0.966 1.470", "H 4.095 2.085 0.033", "H 0.773 -0.338 -2.615", "H 1.189 0.537 2.307", "H -0.161 2.077 0.687", "H -1.576 1.318 -0.961", "H 0.917 -1.869 0.073", "H -0.247 -0.744 3.180", "H -2.378 -3.034 1.724", "H 2.303 -0.152 -2.927", "H -0.042 2.331 -0.906", "H 2.082 1.856 2.358", "H 2.745 -1.392 0.875", "H -0.223 -2.210 -0.967", "H -1.324 -0.965 -2.103", "H -3.143 1.377 0.594", "H -2.583 1.664 2.017", "H -0.911 -1.705 -3.449"], "the products' complex": ["O -2.577 -2.994 1.977", "In -1.123 -1.967 0.919", "O -0.787 0.748 -1.906", "O -2.237 0.009 1.209", "N 0.081 -3.901 0.650", "In 0.941 1.733 -0.857", "O 1.934 1.847 -2.687", "O 2.224 2.627 0.594", "O 1.799 -0.312 -0.362", "O 0.216 1.783 2.053", "O -0.507 1.816 0.782", "O 0.582 -1.073 1.752", "O -0.089 3.771 -1.410", "O -1.346 -1.618 -1.145", "H -3.241 -2.368 2.301", "H -0.992 -0.223 -1.610", "H -1.571 0.767 0.996", "H 0.927 -3.749 0.093", "H 0.380 -4.279 1.553", "H -0.460 -4.634 0.183", "H 3.059 2.139 0.647", "H 1.588 -0.958 -1.055", "H -0.661 0.721 -2.868", "H 1.108 2.137 1.758", "H 0.514 4.390 -1.855", "H 0.389 -0.167 2.066", "H 1.354 -0.670 0.500", "H -2.977 0.109 0.589", "H -0.867 -2.274 -1.672", "H 2.756 2.345 -2.567", "H -0.418 4.246 -0.629"]}, "run_times": ["search by a learned potential (OrbMol-v2) plus a model of solvation (31 atoms): 819 s on 32 vCPUs (Intel Xeon).", "convergence of saddles, with the descents to their ends, by B3LYP-D4 in C-PCM water, in PySCF, 4 runs (31 atoms): 970 to 1,658 s each on 16 vCPUs (AMD EPYC, Intel Xeon).", "relaxation of the lowest candidates by B3LYP-D4 in C-PCM water, in PySCF, 6 runs (31 atoms): 420 to 1,856 s each on 16 vCPUs (AMD EPYC, Intel Xeon).", "search by a learned potential (OrbMol-v2) plus a model of solvation, 11 runs (11 to 31 atoms): 42 to 1,290 s each on 16 vCPUs (AMD EPYC, Intel Xeon).", "vibrations by B3LYP-D4 in C-PCM water, in PySCF, 7 runs (31 atoms): 1,126 to 1,819 s each on 32 vCPUs (AMD EPYC, Intel Xeon).", "def2-TZVPD single points in PySCF, in four functionals in SMD water, and in ωB97M-V also in C-PCM and a vacuum, 10 runs (31 atoms): 1,074 to 1,820 s each on 8 vCPUs (AMD EPYC, Intel Xeon).", "relaxation of the lowest candidates by B3LYP-D4 in C-PCM water, in PySCF (18 atoms): 247 s on 8 vCPUs (AMD EPYC).", "vibrations by B3LYP-D4 in C-PCM water, in PySCF (18 atoms): 403 s on 16 vCPUs (AMD EPYC).", "relaxation of the lowest candidates by B3LYP-D4 in C-PCM water, in PySCF, 4 runs (4 to 13 atoms): 19 to 146 s each on 4 vCPUs (AMD EPYC, Intel Xeon).", "vibrations by B3LYP-D4 in C-PCM water, in PySCF, 4 runs (4 to 13 atoms): 13 to 184 s each on 4 vCPUs (AMD EPYC, Intel Xeon).", "search by a learned potential (OrbMol-v2) plus a model of solvation (4 atoms): 60 s on 4 vCPUs (AMD EPYC).", "def2-TZVPD single points in PySCF, in four functionals in SMD water, and in ωB97M-V also in C-PCM and a vacuum, 5 runs (4 to 18 atoms): 22 to 525 s each on 4 vCPUs (AMD EPYC, Intel Xeon)."]}